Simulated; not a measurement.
{"fragment": "Ti(CH3)CpCl2", "formula": "TiC6H8Cl2", "abbreviations": {"Cp": "cyclopentadienyl, C5H5"}, "face": "Al₃Ti(110)", "about": "Part of a network of reactions for the thermal atomic layer deposition of Al3Ti on itself. The slab was cut from the crystal at rev-vdW-DF2's lattice (a = 3.833, c = 8.610 Å), and is 8.1 Å thick, with its lowest 57% of atoms held and Al outermost. In rev-vdW-DF2 it had the lowest surface energy of 23 endings of 9 low-index faces that aren't polar, each in its smallest cell, at chemical potentials midway between those of the film's equilibria with its two neighbouring solids. In rev-vdW-DF2's tests of this slab with Cl, CO and an adatom, a finer k-mesh than the energies' moved an energy of adsorption by up to 0.03 eV (1.9%), a wider cell (where the site was the same) by 0.007 eV (0.5%), and more held layers by 0.07 eV (4.5%), where the percentages are of those energies' mean size.", "method": "Plane-wave PAW DFT. rev-vdW-DF2 made the structures and vibrations, from starts that learned potentials proposed, and r²SCAN+rVV10, optB88-vdW and RPBE are single points on those structures. optB88-vdW is close kin to rev-vdW-DF2, so their agreement shows little, and RPBE has no dispersion, so it binds large fragments too weakly. A star marks what is adsorbed. Each fragment is alone in its cell on a clean face, where a film that grows is crowded and rough. Energies are electronic, with no zero-point energy unless they say so. The slab is Al66Ti18, with its lowest 48 atoms held, in a cell of 1.40 nm² by 27.5 Å, with a dipole correction. Its k-mesh is 2×2 shifted for structures and 3×3 shifted for energies, which are extrapolated from a Gaussian smearing of 0.2 eV. Each energy had a search for lower electronic states. rev-vdW-DF2's also tested for a magnet, and the other methods have spin only where it found one. Free molecules and solids were relaxed in rev-vdW-DF2 too, in cells and meshes of their own, and each method has one cutoff for them and the slab. Atoms count as bonded within 1.22 times the sum of their covalent radii plus 0.1 Å, and hollows of different stacking aren't told apart. Wavenumbers are with the slab held still, so by the reduced mass the stretch of a bond to one of its atoms is too low, by up to about half where that atom is much the lighter.", "search": "The learned potential PET-MAD relaxed 112 starts, which were made by docking it at random sites. It then tried 96 changes to the lowest. Another learned potential relaxed 144 more starts. DFT relaxed 6 of the proposed structures. Its state came from none of those searches' starts, but from a second search or a saddle's descent.", "known_errors": ["Against 9 binding energies of H, O and small molecules on Ru, Rh and Ir, derived from measurements, the mean absolute error was 0.33 eV (29% of the mean size) in rev-vdW-DF2, 0.49 (43%) in r²SCAN+rVV10, 0.33 (29%) in optB88-vdW and 0.29 (25%) in RPBE. In rev-vdW-DF2, all of them were too strong. RPBE's error is mostly that of NH₃ and two alkanes, which it binds too weakly or not at all. In rev-vdW-DF2, 7 differences between them of over 0.2 eV (0.61 on average) were 25% off, and 100% had the right sign. So rev-vdW-DF2 missed our pass mark (0.2 eV and 25%, with differences under 50% off and 85% right in sign). Trends between faces are barely tested. No measured case had a halogen, a precursor or a large ligand, or was on Mo or a compound.", "In all 26 whole reactions that were checked against tabulated enthalpies (of metal halides, carbonyls and RuO₄), all four methods put the way from the gaseous precursor to the film too far uphill, by a mean 1.6 to 1.9 eV a molecule (47% to 57% of the mean size). Their spread doesn't show this error, and how it's shared among the steps is unknown.", "A random 75 early fragments were searched again, about three times as hard and from another seed. In rev-vdW-DF2 that found a state over 0.1 eV lower (3% of a mean formation energy) in 6 of them, by at most 0.8 eV. The larger ones among them had had about 50 to 65 starts on PET-MAD, where later ones have 112."], "first_starts_that_became_something_else_on_PET-MAD": {"Ti(CH3)CpCl* + Cl*": 21, "TiCpCl2* + CH3*": 2, "Ti(cyclo[CCHCHCHCH])(CH3)Cl2* + H*": 1}, "formation_energy_eV": {"reaction": "Ti(solid) + 6 CH4(g) + 2 HCl(g) → Ti(CH3)CpCl2* + 9 H2(g)", "rev-vdW-DF2": 1.94, "r²SCAN+rVV10": 2.45, "optB88-vdW": 1.7, "RPBE": 4.49, "range": "2.79 eV, 105% of their mean size (0.75 eV without RPBE)", "signs": "agree"}, "in_rev-vdW-DF2": {"bonded": "Ti to 4 Al and 1 Ti; C to 1 Al (×3); Cl to 1 Al (×2)", "bonds_to_the_slab_Å": {"Ti1–Ti(s)": [2.68], "Ti1–Al(s)": [2.76, 2.81, 2.99, 3.0], "C2–Al(s)": [2.15], "C6–Al(s)": [2.48], "C8–Al(s)": [2.27], "Cl16–Al(s)": [2.39], "Cl17–Al(s)": [2.38]}, "own_bonds_Å": {"Ti1–C2": 2.35, "Ti1–C8": 2.6, "C6–C8": 1.47, "Ti1–H9": 2.15, "C8–C10": 1.46, "C10–C12": 1.38, "C6–C14": 1.4, "C12–C14": 1.43, "Ti1–Cl16": 2.45, "Ti1–Cl17": 2.44}, "bader_charge_e": -1.88, "bader_charges_e": {"Ti1": 1.13, "C2": -0.71, "C6": -0.23, "C8": -0.47, "C10": -0.08, "C12": -0.03, "C14": -0.14, "Cl16": -0.77, "Cl17": -0.77}, "work_function_eV": {"clean": 4.3, "with_it": 4.14}, "d_band_centre_of_the_bonded_atoms_when_clean_eV": 1.23, "largest_move_of_a_slab_atom_Å": 0.13, "poses_and_their_eV_above_it_on_the_structures_mesh": [["Ti to 4 Al and 1 Ti; C to 1 Al (×3); Cl to 1 Al (×2)", 0.0], ["Ti to 2 Al; C to 1 Al; Cl to 1 Al (×2)", 0.24], ["Ti to 4 Al and 1 Ti; C to 1 Al; Cl to 1 Al (×2)", 0.28], ["Ti to 3 Al and 1 Ti; C to 1 Al; Cl to 1 Al; Cl to 1 Al and 1 Ti", 0.38], ["Ti to 1 Al; Cl to 1 Al (×2)", 0.45], ["Cl to 1 Al (×2)", 0.51]], "structure_Å": "Ti1 0.00 0.00 1.43; C2 -1.47 1.65 2.24; H3 -2.49 1.30 2.45; H4 -0.84 1.22 3.06; H5 -1.43 2.73 2.43; C6 3.22 1.42 2.29; H7 3.66 0.42 2.28; C8 1.78 1.70 2.28; H9 1.19 1.00 2.91; C10 1.66 3.12 2.59; H11 0.72 3.67 2.67; C12 2.93 3.67 2.72; H13 3.16 4.72 2.89; C14 3.89 2.62 2.55; H15 4.97 2.74 2.67; Cl16 1.61 -1.60 2.34; Cl17 -1.68 -1.53 2.31; Ti(s) 0.00 -0.12 -1.25; Al(s) -1.40 -2.27 0.06; Al(s) 1.38 2.05 0.08; Al(s) 1.38 -2.27 0.06; Al(s) -1.39 1.99 0.13; Al(s) 4.08 2.04 0.05"}, "run_times": ["a search for a fragment's poses with the learned potential PET-MAD (101 atoms): 736 s on 16 vCPUs (AMD EPYC).", "relaxations with a learned potential, and not DFT (101 atoms): 19 s on one shared H100.", "rev-vdW-DF2 relaxation of a slab, 7 runs (84 to 101 atoms): 22 to 485 s each on 16 vCPUs (AMD EPYC, Intel Xeon).", "rev-vdW-DF2 single point on a slab, with a search for lower electronic states, 3 runs (84 to 101 atoms): 15 to 305 s each on 16 vCPUs (AMD EPYC).", "r²SCAN+rVV10 single point on a slab, with a search for lower electronic states, 2 runs (84 to 101 atoms): 85 to 153 s each on 16 vCPUs (AMD EPYC).", "optB88-vdW single point on a slab, with a search for lower electronic states, 2 runs (84 to 101 atoms): 29 to 48 s each on 16 vCPUs (AMD EPYC).", "RPBE single point on a slab, with a search for lower electronic states, 2 runs (84 to 101 atoms): 21 to 33 s each on 16 vCPUs (AMD EPYC).", "rev-vdW-DF2 force constants of an adsorbate by finite differences in the DFT code, 3 runs (101 atoms): 533 to 681 s each on 16 vCPUs (AMD EPYC, Intel Xeon)."]}